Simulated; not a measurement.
{"material": "Cr(110) on K-ended KMgF₃(001) (cubic perovskite structure)", "family": "metal films on oxides and halides", "design": {"metal": "Cr(110)", "substrate": "KMgF3(001):K"}, "interface": "Cr(110) on K-ended KMgF₃(001) (cubic perovskite structure)", "metal_structure": "bcc", "model": "A clean film on a clean face, at 0 K. It is strained to a common cell with at least six of its atoms to a layer, and never to a smaller one or a multiple of that, even where the two lattices match, so it usually meets the face at many different sites. The work of adhesion is the work to part them, or twice the metal's surface energy if that is less. The contact angle follows from it by the Young–Dupré equation.", "method": "r²SCAN+rVV10 with PAW at 450 eV, in our DFT code. The learned potential PET-MAD searched for the face's reconstruction and the film's placing, and DFT relaxed the lowest that it found, with the ceramic's lower half held and the film's outer layers rigid. There is no dipole correction. Each material's crystal and surface energy, and an insulator's band edges, were calculated once beforehand, and aren't among this design's timed runs.", "check_against_measurements": {"summary": "The work of adhesion was compared with published wetting, mostly read at second hand (Harding 1970, Ogino 1973, Li 1992, Gladkikh 2015, and others). Nearly all is of liquid drops, whose works were divided by 0.78, the median ratio of the liquids' measured tensions to the calculated surface energies. On 46 pairs, changes were 0.73 J/m² off, against 0.84 for predicting none, but changes of substrate alone were no better than predicting none, and Fe, Co and Ni on silica came out about 1 J/m² too low. So the least change is supported only for a change of metal. A single contact angle, fitted to all pairs, does better, at 0.60. Pairs that reacted in the laboratory were left out, though some are allowed here, such as Ti on MgO. The angle was not scored, and the height and the barrier are unchecked. Three pairs that were found later, on Y₂O₃ and BaTiO₃, were missed by 0.4 to 0.6 J/m², and leave those figures nearly as they are. Only 16 of the listed crystals were compared, so the rest are unchecked, as are films of Sb, Bi and compounds.", "properties": {"work of adhesion": {"bar": "missed, with an error in a change of 0.73 J/m² where at most 0.45 was allowed, and 73% of signs right where 80% were needed", "least_change_taken_as_resolved": "0.8 J/m²"}}, "failed": {"a work of adhesion's change between two substrates": "an error in a change of 0.68 J/m², against a bar of 0.45 and 0.60 for predicting no change"}}, "warnings": ["This face's ending names its highest atoms, or an ionic crystal's highest cation, which needn't make up its whole outer plane.", "This method makes chromium far too magnetic, with 2.4 to 2.8 μB inside test films and a lattice constant of 2.945 Å in our DFT code, and 2.7 μB and 2.950 Å for the crystal in VASP, against a measured 0.62 μB and 2.884 Å (as quoted by Harris-Lee et al. 2021, arXiv:2103.02532). Held nonmagnetic, in cells of other strains, its surface energy was a quarter higher, and its work to part about 0.1 J/m² higher on three oxides and 1.0 higher on one nitride. So its values needn't be real chromium's.", "The pair was screened for reactions by a potential with no spin, which can miss this metal's."], "caution": "Some of these results are doubtful; see the notes after them.", "work_of_adhesion_J_per_m2": 0.37, "work_to_part_J_per_m2": 0.37, "work_to_part_before_sides_relax_J_per_m2": 0.82, "work_to_part_by_PET_MAD_J_per_m2": 0.14, "given_back_as_sides_relax_J_per_m2": {"film": 0.26, "ceramic": 0.19}, "contact_angle_degrees": 152, "metal_surface_energy_J_per_m2": 3.13, "ceramic_surface_energy_mean_of_both_faces_J_per_m2": 0.71, "first_layer_above_highest_ceramic_atom_angstrom": 2.76, "first_layer_to_nearest_ceramic_atom": {"Cr–K": {"least_angstrom": 3.4, "mean_angstrom": 3.69, "film_atoms": 8, "film_atoms_near_the_least": 6, "near_means_within_angstrom": 0.35}, "Cr–F": {"least_angstrom": 1.95, "mean_angstrom": 3.55, "film_atoms": 8, "film_atoms_near_the_least": 1, "near_means_within_angstrom": 0.35}, "Cr–Mg": {"least_angstrom": 4.5, "mean_angstrom": 5.5, "film_atoms": 8, "film_atoms_near_the_least": 1, "near_means_within_angstrom": 0.35}}, "in_the_top_angstrom_of_a_cell_of_the_bare_face": "1 F and 1 K", "area_angstrom2": 47.1, "film_principal_strains": [0.009, -0.0487], "angle_as_laid_between_film_shortest_in_plane_bond_and_face_shortest_repeat_degrees": 11.3, "k_mesh": [5, 3, 1], "electron_barrier_with_HSE06_edges_eV": 4.09, "ceramic_HSE06_gap_on_its_mesh_eV": 9.72, "barrier_range_over_the_middle_atoms_eV": 0.24, "barrier_definition": "The bulk's HSE06 conduction edge, lined up on the electrostatic potential at the slab's middle atoms, less the slab's r²SCAN+rVV10 Fermi level. The range is the span of those atoms' line-ups. That span is between single sites of a thin, relaxed slab, and isn't the mean's error. In 173 test designs the innermost atoms alone moved the mean by at most about 0.25 eV.", "bulk_HSE06_and_r2SCAN_edges_seconds_on_16_CPUs": 21, "crystals": ["KMgF₃ is indexed in Pm-3m, with a = 3.962 Å, as DFT relaxed it. It started from the Crystallography Open Database's entry 9006966, which PET-MAD relaxed first."], "structure_relaxed_by_PET_MAD": {"cell_angstrom": [[3.962, 3.962, 0.0], [-7.924, 3.962, 0.0], [0.0, 0.0, 30.296]], "elements": ["K", "K", "K", "F", "F", "F", "Mg", "Mg", "Mg", "F", "F", "F", "F", "F", "F", "K", "K", "K", "F", "F", "F", "Mg", "Mg", "Mg", "F", "F", "F", "F", "F", "F", "K", "K", "K", "F", "F", "F", "Mg", "Mg", "Mg", "F", "F", "F", "F", "F", "F", "Cr", "Cr", "Cr", "Cr", "Cr", "Cr", "Cr", "Cr", "Cr", "Cr", "Cr", "Cr", "Cr", "Cr", "Cr", "Cr", "Cr", "Cr", "Cr", "Cr", "Cr", "Cr", "Cr", "Cr", "Cr", "Cr", "Cr", "Cr", "Cr", "Cr", "Cr", "Cr"], "positions_angstrom": [[-4.043, 4.041, 15.578], [-7.879, 3.911, 15.522], [0.013, 3.94, 15.628], [-1.8, 1.847, 16.506], [-1.985, 5.957, 15.49], [1.981, 1.949, 15.48], [-1.98, 1.978, 13.389], [-1.969, 5.931, 13.562], [-5.948, 5.943, 13.552], [-3.906, 1.966, 13.635], [-3.958, 5.936, 13.481], [-0.05, 1.986, 13.601], [-1.971, 3.904, 13.642], [-5.939, 3.954, 13.472], [1.973, 4.009, 13.613], [-3.985, 3.984, 11.504], [0.028, -0.031, 11.503], [0.003, 3.958, 11.476], [-1.987, 1.982, 11.493], [-1.936, 5.892, 11.554], [1.944, 2.019, 11.549], [-1.981, 1.981, 9.528], [-1.981, 5.943, 9.528], [1.981, 1.981, 9.528], [-3.962, 1.981, 9.528], [-3.962, 5.943, 9.528], [0.0, 1.981, 9.528], [-1.981, 3.962, 9.528], [-5.943, 3.962, 9.528], [1.981, 3.962, 9.528], [-3.962, 3.962, 7.5], [0.0, 0.0, 7.5], [0.0, 3.962, 7.5], [-1.981, 1.981, 7.549], [-1.981, 5.943, 7.549], [-5.943, 5.943, 7.549], [-1.981, 1.981, 5.614], [-1.981, 5.943, 5.614], [-5.943, 5.943, 5.614], [-3.962, 1.981, 5.5], [-3.962, 5.943, 5.5], [0.0, 1.981, 5.5], [-1.981, 3.962, 5.5], [-5.943, 3.962, 5.5], [1.981, 3.962, 5.5], [2.077, 5.898, 18.405], [-0.772, 8.742, 18.905], [4.226, 7.714, 18.952], [-2.715, 6.726, 18.784], [2.784, 3.182, 18.918], [-0.196, 6.19, 18.907], [4.799, 5.189, 18.914], [1.788, 8.164, 18.904], [3.713, 4.264, 20.715], [0.796, 7.179, 20.748], [5.714, 6.224, 20.774], [-1.216, 5.23, 20.776], [1.262, 4.732, 20.744], [-1.708, 7.694, 20.752], [3.245, 6.713, 20.742], [0.282, 9.683, 20.75], [2.252, 5.719, 22.713], [-0.72, 8.69, 22.713], [4.233, 7.7, 22.713], [-2.701, 6.709, 22.713], [2.747, 3.242, 22.713], [-0.225, 6.214, 22.713], [4.728, 5.224, 22.713], [1.756, 8.195, 22.713], [3.737, 4.233, 24.796], [0.766, 7.205, 24.796], [5.718, 6.214, 24.796], [-1.215, 5.224, 24.796], [1.261, 4.728, 24.796], [-1.711, 7.7, 24.796], [3.242, 6.709, 24.796], [0.27, 9.681, 24.796]]}, "structure_relaxed_by_DFT": {"cell_angstrom": [[3.962, 3.962, 0.0], [-7.924, 3.962, 0.0], [0.0, 0.0, 30.296]], "elements": ["K", "K", "K", "F", "F", "F", "Mg", "Mg", "Mg", "F", "F", "F", "F", "F", "F", "K", "K", "K", "F", "F", "F", "Mg", "Mg", "Mg", "F", "F", "F", "F", "F", "F", "K", "K", "K", "F", "F", "F", "Mg", "Mg", "Mg", "F", "F", "F", "F", "F", "F", "Cr", "Cr", "Cr", "Cr", "Cr", "Cr", "Cr", "Cr", "Cr", "Cr", "Cr", "Cr", "Cr", "Cr", "Cr", "Cr", "Cr", "Cr", "Cr", "Cr", "Cr", "Cr", "Cr", "Cr", "Cr", "Cr", "Cr", "Cr", "Cr", "Cr", "Cr", "Cr"], "positions_angstrom": [[-4.017, 4.023, 15.481], [-7.823, 3.864, 15.457], [0.041, 3.934, 15.504], [-1.874, 1.891, 15.999], [-1.982, 5.947, 15.445], [2.014, 1.954, 15.428], [-1.958, 1.964, 13.455], [-1.954, 5.92, 13.522], [-5.928, 5.933, 13.508], [-3.902, 1.96, 13.571], [-3.941, 5.924, 13.422], [-0.014, 1.97, 13.536], [-1.954, 3.908, 13.568], [-5.92, 3.945, 13.424], [1.998, 3.982, 13.536], [-3.961, 3.963, 11.506], [0.022, -0.02, 11.506], [0.01, 3.955, 11.501], [-1.978, 1.98, 11.507], [-1.928, 5.894, 11.524], [1.957, 2.007, 11.516], [-1.981, 1.981, 9.528], [-1.981, 5.943, 9.528], [1.981, 1.981, 9.528], [-3.962, 1.981, 9.528], [-3.962, 5.943, 9.528], [0.0, 1.981, 9.528], [-1.981, 3.962, 9.528], [-5.943, 3.962, 9.528], [1.981, 3.962, 9.528], [-3.962, 3.962, 7.5], [0.0, 0.0, 7.5], [0.0, 3.962, 7.5], [-1.981, 1.981, 7.549], [-1.981, 5.943, 7.549], [-5.943, 5.943, 7.549], [-1.981, 1.981, 5.614], [-1.981, 5.943, 5.614], [-5.943, 5.943, 5.614], [-3.962, 1.981, 5.5], [-3.962, 5.943, 5.5], [0.0, 1.981, 5.5], [-1.981, 3.962, 5.5], [-5.943, 3.962, 5.5], [1.981, 3.962, 5.5], [2.139, 5.815, 17.95], [-0.821, 8.782, 18.893], [4.132, 7.789, 18.902], [-2.795, 6.793, 18.866], [2.622, 3.382, 18.867], [-0.272, 6.28, 18.88], [4.577, 5.338, 18.866], [1.681, 8.233, 18.877], [3.641, 4.32, 20.961], [0.669, 7.292, 20.974], [5.613, 6.31, 20.966], [-1.303, 5.302, 20.968], [1.182, 4.832, 20.947], [-1.808, 7.786, 20.966], [3.129, 6.779, 20.946], [0.175, 9.769, 20.966], [2.157, 5.804, 23.06], [-0.814, 8.776, 23.06], [4.138, 7.786, 23.06], [-2.796, 6.795, 23.06], [2.652, 3.328, 23.06], [-0.319, 6.3, 23.06], [4.633, 5.309, 23.06], [1.662, 8.281, 23.06], [3.643, 4.319, 25.143], [0.671, 7.29, 25.143], [5.624, 6.3, 25.143], [-1.31, 5.309, 25.143], [1.166, 4.814, 25.143], [-1.805, 7.785, 25.143], [3.148, 6.795, 25.143], [0.176, 9.766, 25.143]]}, "notes_on_the_results": {"warnings": ["The first layer has been pulled out of shape. For 1 of its 8 Cr, the nearest atom of the film's other layers is 3.30 Å away, against 2.51 Å as it was laid. Parting the film just behind that layer wasn't calculated.", "The ceramic's top, from which the height is taken, is at its highest F, and 0.52 Å above the bare face's. Of the atoms in its outer 1 Å, 1 of 3 F has risen by 0.52 Å and 1 of 3 K has risen by 0.10 Å. The rest have kept their heights within 0.1 Å."]}, "run_times": ["search of a film's placings with PET-MAD (77 atoms): 78 s on 16 vCPUs (Intel Xeon).", "r²SCAN+rVV10 relaxation of a slab in our DFT code, 6 runs (32 to 77 atoms): 31 to 745 s each on 16 vCPUs (AMD EPYC).", "r²SCAN+rVV10 levels of a slab in our DFT code (77 atoms): 81 s on 16 vCPUs (AMD EPYC)."]}